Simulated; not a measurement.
{"formula": "SrCoSn2", "space_group": "Cmcm", "property": "plasma frequency and Fermi velocity", "method": {"name": "r²SCAN", "program": "The DFT code and BoltzTraP2 26.3.1", "known_error": "In our tests on 28 metals, its plasma frequencies missed the measured ones by 13% in the median and were mostly too high, most of all in the magnets Fe and FeSn, at 1.7 and 2.6 times the measured."}, "notes": ["BoltzTraP2 interpolated the bands from 6271 irreducible k-points. The sums over the Fermi surface are at 300 K, without spin–orbit coupling, averaged over magnetic domains. The plasma frequency is Drude's, unscreened. All electrons are taken to have one mean free path λ, which isn't calculated. Correlations that make electrons heavier are left out.", "These are the figures of the magnetic order that is given, and can change much with that order.", "The remaining notes are on the crystal's structure and ground state.", "r²SCAN puts the magnetic metals Cr, Fe and Co too low in energy beside many of their compounds, so one that has been made can seem unstable, most of all where that element is among its competing phases."], "caution": "The crystal's structure or ground state is in some doubt; see the notes after the results.", "structure": {"cell": {"a": 4.65, "b": 19.057, "c": 4.545}, "sites": [["Sr", "4c", 0, 0.1093, 0.25], ["Co", "4c", 0, 0.3198, 0.25], ["Sn", "4c", 0, 0.4547, 0.25], ["Sn", "4c", 0, 0.7503, 0.25]], "relaxed_in": "r²SCAN", "starting_structure": "a calculated one from the Alexandria database"}, "values": {"plasma_frequency_eV": 2.28, "rms_fermi_velocity_1e5_m_per_s": 3.66, "resistivity_times_mean_free_path_1e-16_ohm_m2": 37.2, "lowest_plasma_frequency_eV": 1.37, "highest_plasma_frequency_eV": 2.69, "resistivity_times_mean_free_path_along_best_axis_1e-16_ohm_m2": 27.3, "resistivity_times_mean_free_path_along_worst_axis_1e-16_ohm_m2": 85.9}, "ground_state": {"method": "r²SCAN", "program": "dft", "energy_above_hull_meV_per_atom": 120, "magnetic_order": "antiferromagnetic"}, "notes_on_the_results": {"notes": ["The plasma frequency is 2.69 eV along c, 2.54 along a and 1.37 along b, with a root mean square of 2.28. On their own k-mesh, these sums have 0.37 states per eV and atom at the Fermi level.", "The resistivity times λ is 27.3 × 10⁻¹⁶ Ω m² along c, 30.9 along a and 85.9 along b, with a harmonic mean of 37.2.", "The remaining notes are on the crystal's structure and ground state.", "Only some starts reach its moments, and DFT often gives such a metal moments that the real one lacks, so this one's may not be real."]}, "run_times": {"this_property": ["r²SCAN single point with band energies, 23 runs (16 atoms, 240 k-points, spin-polarised): from 56 s (bands at 271 k-points) to 7.2 min (bands at 570 k-points) on 16 vCPUs, summing to 76 min.", "BoltzTraP2, band interpolation and Boltzmann transport, 4 runs (16 atoms, 14 bands): from 3 s (99 irreducible k-points) to 27 s (2,202 irreducible k-points) on 4 vCPUs (Intel Xeon), summing to 41 s.", "BoltzTraP2, band interpolation and Boltzmann transport (16 atoms, 14 bands, 6,271 irreducible k-points): 86 s on 32 vCPUs (AMD EPYC).", "Together these used 21 vCPU-hours."]}}